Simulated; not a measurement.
{"formula": "La9AlSn2", "space_group": "P4/mmm", "property": "surface energy and work function", "of": {"face": "(0 0 1)", "terminations": ["2 La, with LaAl at 2.47 Å beneath it as cut", "LaSn, with 2 La at 2.54 Å and LaSn at 5.07 Å beneath it as cut"]}, "method": {"name": "r²SCAN on a slab", "program": "dft", "known_error": "In our r²SCAN tests on four faces of Fe and Ni, work functions were 0.25 to 1.0 eV too low, and Fe's mean surface energy matched measurement; other magnets' are untested."}, "notes": ["The slab was started in the crystal's magnetic order, and no other was tried at the face.", "The surface stress is rough: in our test on one face of a metal, it went from 0.8 to 1.9 N/m with the mesh and the thickness.", "The cut breaks 15.8 La–La (3.56 Å) and 15.8 La–Sn (3.57 Å) bonds per nm², for the two new faces together.", "The slab's two sides differ, so its energy and stress are their means, and any pair of numbers is in the order of the terminations.", "The slab is bare and stoichiometric. A learned potential (PET-OMat) chose its cut and starting positions, from which r²SCAN relaxed it, with its middle held. A reconstruction may have been missed, and no other thickness was tried.", "The values leave out spin–orbit coupling."], "caution": "The crystal's structure or ground state is in some doubt; see the notes after the results.", "structure": {"cell": {"a": 5.032, "c": 15.082}, "sites": [["La", "1a", 0, 0, 0], ["La", "2e", 0, 0.5, 0.5], ["La", "2g", 0, 0, 0.3315], ["La", "4i", 0, 0.5, 0.1641], ["Al", "1c", 0.5, 0.5, 0], ["Sn", "2h", 0.5, 0.5, 0.332]], "relaxed_in": "r²SCAN", "starting_structure": "a calculated one from the Alexandria database", "slab": {"atoms": 12, "thickness_A": 15.1, "surface_cell": {"a": 5.03, "b": 5.03, "gamma": 90.0}}}, "values": {"mean_surface_energy_J_per_m2": 0.77, "work_function_eV": [3.14, 2.63], "mean_tensile_surface_stress_averaged_over_directions_N_per_m": 1.4, "outer_atoms_move_out_from_slab_middle_A": [{"La": -0.1}, {"Sn": -0.1, "La": 0.42}]}, "ground_state": {"method": "r²SCAN", "program": "dft", "energy_above_hull_meV_per_atom": 13, "magnetic_order": "ferromagnetic", "kind_of_order_is_decided_in_this_method": false}, "notes_on_the_results": {"notes": ["Another cut of this face gives 0.79 J/m², as the mean of its two sides.", "The remaining notes are on the crystal's structure and ground state.", "The magnetic order is undecided, since the lowest states are too close to rank with confidence. DFT often gives a metal weak moments that the real one lacks, so this one's may not be real."]}, "run_times": {"this_property": ["The learned potential PET-OMat, first guess at the structure, which DFT may not use (12 atoms): 7 s on 4 vCPUs (AMD EPYC).", "The learned potential PET-OMat, screening and relaxations of candidate slabs, 3 runs (at most 96 atoms): from 35 s (1 face) to 2.5 min (13 faces) on 16 vCPUs (Intel Xeon), summing to 4.2 min.", "r²SCAN relaxation in a fixed cell, 4 runs (spin-polarised, cell with vacuum): from 1.8 min (12 atoms, 64 k-points, 5 steps) to 20 min (36 atoms, 24 k-points, 6 steps) on 16 vCPUs, summing to 31 min.", "r²SCAN relaxation in a fixed cell, 2 runs (72 atoms, 12 k-points, spin-polarised, cell with vacuum): 19 min (12 steps) and 68 min (9 steps) on 32 vCPUs.", "r²SCAN single point, 10 runs (spin-polarised): from 44 s (12 atoms, 605 k-points) to 17 min (36 atoms, 44 k-points, cell with vacuum) on 16 vCPUs, summing to 72 min.", "r²SCAN single point (72 atoms, 24 k-points, spin-polarised, cell with vacuum): 35 min on 32 vCPUs (Intel Xeon).", "Together these used 94 vCPU-hours.", "These runs were for 6 cuts of its faces together."]}}